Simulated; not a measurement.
{"formula": "K2CuCl3F", "space_group": "Amm2", "property": "relaxed structure and formation energy", "method": {"name": "r²SCAN+rVV10", "program": "dft"}, "notes": ["A learned potential took the relaxation's first steps, and DFT finished it. No distortion of lower symmetry was looked for, except any that an order of spins or orbitals brings, so the crystal may be unstable against one.", "The hull is built from a list of measured and predicted phases of these elements, in the same method. Most of those were relaxed by a learned potential and then loosely by DFT, which in a few left the potential's cell as it was.", "In our tests the cohesive energies of 22 transition metals missed by 0.4 eV per atom on average, and a compound carries its elements' errors in proportion.", "A label such as Cl1 counts that element's sites, in the structure's order.", "The formation energy is relative to bcc K, fcc Cu, Cl₂ molecules and F₂ molecules.", "Our list of phases has no other structure of this formula, so none was compared.", "Its gap is called direct or indirect in the zone of the magnetic cell, which is twice as large as the crystal's primitive cell and folds its bands.", "Without a U, the gap in r²SCAN+rVV10 of a compound with moments on an open d shell can be several times too narrow.", "r²SCAN+rVV10 can choose the wrong magnetic order, or give one to a crystal that really has none."], "structure": {"cell": {"a": 3.803, "b": 8.826, "c": 10.217}, "sites": [["K", "4d", 0, 0.2169, 0], ["Cu", "2b", 0.5, 0, 0.2523], ["Cl", "2b", 0.5, 0, 0.4704], ["Cl", "4e", 0.5, 0.2556, 0.2476], ["F", "2b", 0.5, 0, 0.0644]], "relaxed_in": "r²SCAN+rVV10", "before_relaxation": {"source": "a calculated one, made by putting other elements into a structure from the Materials Project or the Crystallography Open Database and relaxing it with the learned potential PET-OMat", "space_group": "Amm2", "cell": {"a": 3.931, "b": 9.188, "c": 10.346}, "sites": [["K", "4d", 0, 0.2189, 0], ["Cu", "2b", 0.5, 0, 0.2522], ["Cl", "2b", 0.5, 0, 0.4691], ["Cl", "4e", 0.5, 0.2474, 0.2474], ["F", "2b", 0.5, 0, 0.0624]]}}, "values": {"formation_energy_eV_per_atom": -1.866, "energy_above_hull_meV_per_atom": 52, "cohesive_energy_eV_per_atom": 3.41, "band_gap_eV": 1.37, "gap_is_direct": false, "least_direct_gap_eV": 1.5, "density_g_per_cm3": 2.59, "volume_Å3_per_atom": 24.5, "magnetic_order": "antiferromagnetic", "kind_of_order_is_decided_in_this_method": true, "net_moment_μB_per_formula_unit": 0.0, "dimensions_of_bonding": 3, "is_polar": true, "nearest_neighbours_Å": {"Cu–F": 1.92, "Cu–Cl": 2.23, "K–F": 2.78}, "neighbours": {"K": "2 F at 2.78 Å (86° apart) and 6 Cl (2 at 3.15, 2 at 3.18 and 2 at 3.21 Å) [distorted KF₂Cl₆ cube]", "Cu": "1 F at 1.92 Å and 3 Cl (1 at 2.23 and 2 at 2.26 Å) [CuFCl₃ square]", "Cl1": "1 Cu at 2.23 Å and 4 K at 3.15 Å", "Cl2": "1 Cu at 2.26 Å and 4 K (2 at 3.18 and 2 at 3.21 Å)", "F": "1 Cu at 1.92 Å and 4 K at 2.78 Å"}, "shortest_distances_of_other_pairs_Å": {"K–Cu": 3.73, "K–K": 3.8, "Cu–Cu": 3.8}, "lowest_mixture_of_other_formulas": [{"formula": "K2CuCl2F2", "space_group": "Cmce", "share_of_atoms": 0.5, "formation_energy_eV_per_atom": -2.165, "structure_is_from": "the Materials Project"}, {"formula": "KCuCl3", "space_group": "P2_1/c", "share_of_atoms": 0.357, "formation_energy_eV_per_atom": -1.425, "structure_is_from": "the Materials Project"}, {"formula": "KCl", "space_group": "Fm-3m", "share_of_atoms": 0.143, "formation_energy_eV_per_atom": -2.288, "structure_is_from": "the Materials Project"}], "energy_above_that_mixture_meV_per_atom": 52}, "notes_on_the_results": {"on_the_method": {"known_error": "On compounds with a large volume per atom in our tests, it missed measured formation enthalpies by 0.06 eV per atom and volumes by 1.7% on average. Its competing phases and elements may have used any of our builds. Put on one zero, their energies agreed within 0.13 meV per atom in nine of ten, but about one magnetic run in fifty ended in another state."}}, "run_times": {"relaxation_and_ground_state": ["r²SCAN+rVV10 single point, 12 runs: from 6 s (7 atoms, 90 k-points, spin-polarised, light settings) to 24 s (7 atoms, 256 k-points, spin-polarised) on 4 vCPUs, summing to 2.5 min.", "r²SCAN+rVV10 single point, 3 runs (14 atoms, spin-polarised): from 7 s (40 k-points, light settings) to 15 s (5×5×5 k-mesh) on 16 vCPUs (Intel Xeon), summing to 31 s.", "r²SCAN+rVV10 relaxation (7 atoms, 120 k-points, spin-polarised, 5 steps): 11 s on 16 vCPUs (Intel Xeon).", "r²SCAN+rVV10 single point with band energies, 2 runs (14 atoms, 5×5×5 k-mesh, spin-polarised): 19 s (bands at 42 k-points) and 24 s (bands at 47 k-points) on 16 vCPUs (Intel Xeon).", "Together these used 32 vCPU-minutes."]}}